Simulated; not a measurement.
{"formula": "RbTl2Cu2F7", "space_group": "I4/mmm", "property": "magnetic ground state among collinear orders", "method": {"name": "r²SCAN+U (U = 3 eV on Cu)", "program": "dft", "known_error": "It can choose the wrong order, or give one to a crystal that really has none, and on three antiferromagnets of divalent Cu in our tests, r²SCAN with a U made the strongest coupling 1.3 to 1.9 times the measured one. Its competing phases and elements may have used any of our builds. Put on one zero, their energies agreed within 0.13 meV per atom in nine of ten, but about one magnetic run in fifty ended in another state."}, "notes": ["The moments are spins alone, and a site's is that within a sphere whose radius is about 0.4 of its atom's shortest bond.", "A label such as F2 counts that element's sites, in the structure's order.", "The values with spin–orbit coupling rest on a further run, with no atom moved and the spins started along c. All the others leave it out.", "In our tests on five chlorides and bromides, the gap in r²SCAN with a U was up to 1.5 eV too narrow. We have tested no fluoride, whose gap may be several eV too narrow.", "Where Cu is beyond divalent, the gap and the moments can be false: r²SCAN with a U gave both to LaCuO₃, whose films are paramagnetic metals (Wang et al., arXiv:2504.07369, 2025)."], "caution": "Some of these results are doubtful; see the notes after them.", "structure": {"cell": {"a": 4.194, "c": 21.32}, "sites": [["Rb", "2a", 0, 0, 0], ["Tl", "4e", 0, 0, 0.1815], ["Cu", "4e", 0, 0, 0.4085], ["F", "2b", 0, 0, 0.5], ["F", "4e", 0, 0, 0.3207], ["F", "8g", 0, 0.5, 0.092]], "relaxed_in": "r²SCAN+U (U = 3 eV on Cu)", "starting_structure": "a calculated one from the Alexandria database"}, "values": {"magnetic_order": "antiferromagnetic", "kind_of_order_is_decided_in_this_method": true, "net_moment_μB_per_formula_unit": 0.0, "site_moments_μB": {"Cu": [0.79, -0.79], "F2": [0.07, -0.07]}, "with_spin_orbit": {"sizes_of_spin_moments_μB": {"Cu": 0.79}}, "without_it_on_the_same_k_points": {"sizes_of_spin_moments_μB": {"Cu": 0.79}}, "list_of_orders": [{"order": "the ground state's order (spins opposed in all of the Cu–Cu pairs at 3.92 Å, all at 4.19 Å and half at 7.38 Å)", "energy_meV_per_magnetic_atom": -20}, {"order": "spins opposed in all of the Cu–Cu pairs at 3.92 Å, half at 4.19 Å and half at 7.38 Å", "energy_meV_per_magnetic_atom": -19.4}, {"order": "spins opposed in all of the Cu–Cu pairs at 3.92 Å, none at 4.19 Å and none at 7.38 Å", "energy_meV_per_magnetic_atom": -16.5}, {"order": "spins opposed in all of the Cu–Cu pairs at 3.92 Å, none at 4.19 Å and all at 7.38 Å", "energy_meV_per_magnetic_atom": -16.4}, {"order": "parallel spins", "energy_meV_per_magnetic_atom": 0}]}, "ground_state": {"method": "r²SCAN+U", "program": "dft", "energy_above_hull_meV_per_atom": 19}, "notes_on_the_results": {"notes": ["By their coarse meshes of k-points, the list's energies can be several meV off.", "Spins are opposed in all of the Cu–Cu pairs at 3.90 Å and in all at 4.19 Å. The pairs that F bridges at over 140° are Cu–F–Cu at 3.90 Å (180°) and 4.19 Å (179°), all opposed.", "This is the lowest state found from nine collinear starts. The list's distances and energies, per Cu, are from rougher runs with fewer k-points, on the structure relaxed from parallel spins. With the two compared states relaxed and with the full k-points, this state lies 20 meV per Cu below parallel spins. The list leaves out further states, from −4.6 up.", "The electrons with a U may settle in several states, and this is the lowest that a search found in this cell."]}}